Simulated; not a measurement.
{"formula": "Cu2WS4", "space_group": "P-42m", "property": "large polarons", "method": {"name": "r²SCAN+rVV10, by Fröhlich's model and Feynman's solution of it, from the band masses, the Born charges and the vibrations at Γ, with the response to a field in r²SCAN", "program": "dft", "known_error": "In our tests on six simple semiconductors and halides, the electrons' coupling lay within 20% of the value that follows from measurements in five (listed by Devreese, arXiv:cond-mat/0004497) and was half of it in CuCl (whose measured phonon we took from memory), and holes, edges of d or f bands and compounds of Pb, Bi or Po weren't tested."}, "notes": ["Spin–orbit coupling is left out. Where an edge is made of the levels of W, other than s levels, it can change that carrier's mass severalfold, and the other values change with the mass.", "Masses are in electron masses, at the polar phonons' energy from each band edge, and α is the Fröhlich coupling. The model leaves out short-range forces, which can trap a carrier whatever its α.", "The remaining notes are on the crystal's structure and ground state.", "r²SCAN+rVV10 puts Cu's and Ag's filled d levels too high, so such a compound's gap is typically 0.6 to 1.1 eV too narrow, and can close."], "caution": "Some of these results are doubtful; see the notes after them.", "structure": {"cell": {"a": 5.384, "c": 5.188}, "sites": [["Cu", "2e", 0.5, 0, 0], ["W", "1a", 0, 0, 0], ["S", "4n", 0.2394, 0.2394, 0.2487]], "relaxed_in": "r²SCAN+rVV10", "starting_structure": "a calculated one from the Materials Project"}, "values": {"electron_frohlich_coupling": 0.165, "electron_polaron_binding_meV": 7.7, "electron_polaron_mass_m_e": 1.1, "hole_frohlich_coupling": 0.169, "hole_polaron_binding_meV": 7.8, "hole_polaron_mass_m_e": 1.1, "mean_longitudinal_polar_phonon_meV": 46}, "ground_state": {"method": "r²SCAN+rVV10", "program": "dft", "energy_above_hull_meV_per_atom": 46, "magnetic_order": "none"}, "notes_on_the_results": {"notes": ["ε∞ is 5.81 and ε₀ is 6.13, and 1/ε∞ − 1/ε₀, as a mean over directions, is 0.00916. The longitudinal polar modes that screen most lie between 13 and 57 meV. One mean stands for them only roughly.", "Electrons, at X: the conductivity mass is 1.0, and α uses ⟨√m⟩² = 1.1. Summed over the polar modes, α is 0.17, and with a mean phonon of 46 meV the length √(ħ/2mω) is 8.8 Å. The polaron is bound by 7.7 meV, and its mass is 1.1.", "Holes, at A: the conductivity mass is 1.1, and α uses ⟨√m⟩² = 1.1, over 2 bands. Summed over the polar modes, α is 0.17, and with a mean phonon of 46 meV the length √(ħ/2mω) is 8.6 Å. The polaron is bound by 7.8 meV, and its mass is 1.1. By direction and band, the masses run from about 0.74 to 2.4 or more, so one mass stands for them only roughly.", "With so narrow a calculated gap, ε∞ and a light band's mass can be far off, and the polarons' values with them.", "The remaining notes are on the crystal's structure and ground state.", "Another structure of this formula, a measured one (COD 7117863) in space group I-42m, lies 7 meV per atom below the crystal."]}, "run_times": {"this_property": ["r²SCAN+rVV10 finite-difference Γ-point phonons with their ground state (7 atoms, 96 k-points): 31 s on 16 vCPUs (AMD EPYC).", "r²SCAN DFPT permittivity and Born charges with their ground state (7 atoms, 96 k-points, further k-points of its own for the field's response): 28 s on 4 vCPUs (AMD EPYC).", "r²SCAN+rVV10 single point with band energies, 5 runs (7 atoms, 54 k-points): from 6 s (bands at 5 k-points) to 13 s (bands at 49 k-points) on 4 vCPUs (AMD EPYC), summing to 47 s.", "Together these used 13 vCPU-minutes."]}}